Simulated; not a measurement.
{"formula": "SnBi", "space_group": "Fmmm", "property": "plasma frequency and Fermi velocity", "method": {"name": "r²SCAN+rVV10", "program": "The DFT code and BoltzTraP2 26.3.1", "known_error": "In our tests on 28 metals, its plasma frequencies missed the measured ones by 13% in the median and were mostly too high, most of all in the magnets Fe and FeSn, at 1.7 and 2.6 times the measured."}, "notes": ["BoltzTraP2 interpolated the bands from 2032 irreducible k-points. The sums over the Fermi surface are at 300 K, without spin–orbit coupling. The plasma frequency is Drude's, unscreened. All electrons are taken to have one mean free path λ, which isn't calculated. Correlations that make electrons heavier are left out."], "caution": "The crystal's structure or ground state is in some doubt; see the notes after the results.", "structure": {"cell": {"a": 6.163, "b": 6.738, "c": 11.662}, "sites": [["Sn", "8h", 0, 0.223, 0], ["Bi", "8i", 0, 0, 0.2858]], "relaxed_in": "r²SCAN+rVV10", "starting_structure": "a calculated one from the Alexandria database"}, "values": {"plasma_frequency_eV": 7.22, "rms_fermi_velocity_1e5_m_per_s": 11.4, "resistivity_times_mean_free_path_1e-16_ohm_m2": 11.4, "lowest_plasma_frequency_eV": 6.29, "highest_plasma_frequency_eV": 7.93, "resistivity_times_mean_free_path_along_best_axis_1e-16_ohm_m2": 9.53, "resistivity_times_mean_free_path_along_worst_axis_1e-16_ohm_m2": 14.8}, "ground_state": {"method": "r²SCAN+rVV10", "program": "dft", "energy_above_hull_meV_per_atom": 84, "magnetic_order": "none"}, "notes_on_the_results": {"notes": ["The plasma frequency is 7.93 eV along b, 7.34 along a and 6.29 along c, with a root mean square of 7.22. On their own k-mesh, these sums have 0.46 states per eV and atom at the Fermi level.", "The resistivity times λ is 9.53 × 10⁻¹⁶ Ω m² along b, 11.0 along a and 14.8 along c, with a harmonic mean of 11.4.", "The remaining notes are on the crystal's structure and ground state.", "The crystal's relaxation began in space group Cmce with 8 atoms in the primitive cell, and ended within 0.03 Å of the higher symmetry of space group Fmmm.", "Another structure of this formula, one built by analogy in space group Fm-3m, lies 15 meV per atom below the crystal."]}, "run_times": {"this_property": ["r²SCAN+rVV10 single point with band energies (4 atoms, 400 k-points, bands at 110 k-points): 11 s on 4 vCPUs (AMD EPYC).", "r²SCAN+rVV10 single point with band energies, 6 runs (4 atoms, 400 k-points): from 10 s (bands at 320 k-points) to 22 s (bands at 2,032 k-points) on 16 vCPUs (Intel Xeon), summing to 81 s.", "BoltzTraP2, band interpolation and Boltzmann transport, 4 runs (4 atoms, 4 bands): from 10 s (110 irreducible k-points) to 25 s (2,032 irreducible k-points) on 4 vCPUs (AMD EPYC), summing to 55 s.", "Together these used 26 vCPU-minutes."]}}